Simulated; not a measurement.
{"title": "Diffusion of Ga through TaC, by C vacancies", "series": ["Ga in conducting carbides, on a non-metal's site", "Guests in TaC, on the C site"], "method": "Plane-wave PAW DFT in our DFT code, in a neutral periodic cell of the ideal crystal, of fixed size, at 0 K, with no zero-point energy or spin–orbit coupling. The learned potential PET-OMat-S 1.0 proposed starting structures, and gives none of the values. r²SCAN relaxed them with quicker settings: a 2×2×2 k-mesh, a smearing of 0.2 eV, coarser grids, larger cores for a host's late metals, and plane waves that fade out around 390 eV. r²SCAN's energies are single points at those structures, on a 5×5×5 mesh (interpolated from a coarser one) with that cutoff at 390 eV and a search for lower electronic and magnetic states, and are extrapolated from a smearing of 0.1 eV to none. PBEsol, RPBE and optB86b-vdW gave single points on the coarse mesh, with spin only where r²SCAN has moments and with those structures stretched to each one's own lattice, and take r²SCAN's correction for the mesh. Tantalum has 13 valence electrons.", "search": "The potential found 6 forms and tried 65 paths between them. r²SCAN then made 7 relaxations, screened the saddles that could matter by single points, and made 2 climbing-image elastic bands, from bent starts. No saddle's vibrations were calculated. The search allows one vacancy, within 5.7 Å of the guest, and at most one host atom on a wrong site, so it leaves out clusters of vacancies. This is diffusion through the perfect lattice, while in a real film grain boundaries are often much faster.", "definitions": "The migration barrier is the highest saddle of the lowest path found on which the guest can travel without end, over the defect's lowest form. The pair has to travel as a whole, so the vacancy must also get round the guest, or leave it and come back. A binding energy is positive where the two attract. The activation energies are the highest saddle over the lone guest on its site, with and without the cost of making the vacancy, and hold at low temperature while few guests are paired. But where a vacancy costs less than the binding energy, most guests on these sites are paired in equilibrium, so the one with equilibrium vacancies counts from the pair, and equals the migration barrier. Clusters aren't allowed for. A guest that prefers another sort of site has to pay that difference too. A removed host atom goes to a reservoir at either of two limits. Each is where the host meets that pure element (body-centred cubic Ta; diamond) or, if that comes first, where the other element's vacancies cost nothing. Each method has its own limits, which are named as in r²SCAN. These are outer bounds, which ignore antisites, the host's other compounds and any that the guest would form. A relaxation volume is by how much the defect would swell a free crystal, and directions are on the conventional cell's three axes.", "known_errors": "Against measurements, the main method's activation energies with equilibrium vacancies, taken at a pure element's chemical potential or midway between the two and not at these records' narrower limits, were 51% off on average (2.25 eV, and at worst 101% too high, for Mo in MoSi₂) for 10 cases in TiC, ZrC, NbC, NiAl, MoSi₂, TiSi₂, CoSi₂ and TiN, and 9 were too high. That misses our mark for the values. The other functionals erred alike. The cell's size and the search's limits explain a part. The rest, which wasn't tested, is probably that real samples are off stoichiometry, and diffuse by clusters of defects or along boundaries. So diffusion in a real film may be many decades faster. The barrier wasn't checked apart from the other terms. In tests, a final mesh 1.6 times as dense moved 9 barriers by 0.01 eV on average (0.4% of their size, and 0.03 eV at most), and 21 vacancies' formation energies by 0.03 eV on average (1.4% of their size, and 0.13 eV at most). Cells of twice the size moved 14 barriers by 0.09 eV on average (3.0% of their size, and 0.39 eV at most), and 12 vacancies' formation energies by 0.07 eV on average (2.3% of their size, and 0.29 eV at most). VASP in our DFT code's place moved 7 barriers by 0.01 eV on average (0.3% of their size, and 0.02 eV at most), and 4 vacancies' formation energies by 0.01 eV on average (0.3% of their size, and 0.02 eV at most). The search can miss a lower path or form. Of 53 routes that a test searched again, twice as hard and with other potentials, 4 ended with a saddle or a resting form over 0.1 eV lower, and 2 with one that much higher, by up to 23% of the barrier. Binding energies are less sure in proportion. The denser mesh moved 7 of them by 0.03 eV on average (9% of their size, and 0.06 eV at most), and the larger cells moved 10 by 0.04 eV (10%, and 0.14 eV at most).", "host": {"name": "TaC", "structure": "rock salt", "space_group": "Fm-3m (225)", "r²SCAN lattice constants, Å": [4.462, 4.462, 4.462], "r²SCAN bulk modulus, GPa": 336, "supercell": "128 sites, at least 12.62 Å from their images", "formation energy, eV per atom": {"r²SCAN": -0.74, "PBEsol": -0.68, "RPBE": -0.65, "optB86b-vdW": -0.7}, "r²SCAN mean Bader charges, e": {"Ta": 2.01, "C": -2.01}, "r²SCAN chemical potentials, in eV from the pure elements'": {"Ta-rich (where C vacancies cost nothing)": {"Ta": -0.85, "C": -0.63}, "C-rich": {"Ta": -1.48, "C": 0.0}}}, "values": {"migration barrier, eV": {"r²SCAN": 3.44, "PBEsol": 3.42, "RPBE": 3.23, "optB86b-vdW": 3.42}, "vacancy's formation energy, eV": {"against pure C": {"r²SCAN": 0.63, "PBEsol": 0.43, "RPBE": 0.42, "optB86b-vdW": 0.6}, "Ta-rich (where C vacancies cost nothing)": {"r²SCAN": 0.0, "PBEsol": 0.0, "RPBE": 0.0, "optB86b-vdW": 0.0}, "C-rich": {"r²SCAN": 0.63, "PBEsol": 0.43, "RPBE": 0.42, "optB86b-vdW": 0.6}}, "activation energy with equilibrium vacancies, eV": {"Ta-rich (where C vacancies cost nothing)": {"r²SCAN": 3.44, "PBEsol": 3.42, "RPBE": 3.23, "optB86b-vdW": 3.42}, "C-rich": {"r²SCAN": 3.94, "PBEsol": 3.78, "RPBE": 3.55, "optB86b-vdW": 3.89}}, "binding energy of the lowest pair, eV": {"r²SCAN": 0.13, "PBEsol": 0.07, "RPBE": 0.09, "optB86b-vdW": 0.12}, "activation energy at a fixed concentration of vacancies, eV": {"r²SCAN": 3.31, "PBEsol": 3.35, "RPBE": 3.14, "optB86b-vdW": 3.3}, "r²SCAN binding energy of a pair 5.46 Å apart, eV": 0.04, "the path's highest hop that moves the guest": {"in which": "the guest moves 3.04 Å", "its top over the lowest pair, eV": {"r²SCAN": 3.44, "PBEsol": 3.42, "RPBE": 3.23, "optB86b-vdW": 3.42}}, "directions": "That barrier is for travel in all three dimensions.", "agreement": "r²SCAN, PBEsol, RPBE and optB86b-vdW put the migration barrier from 3.23 to 3.44 eV, a spread of 6% of r²SCAN's value."}, "rates": {"about": "Each is log₁₀ of a rate in s⁻¹, as ν exp(−E/kT) with that functional's energy. ν is 4.9 THz, the frequency in a sine-shaped well of the limiting hop's r²SCAN height, length and mass. That leaves out the entropy and the number of equivalent hops, which can add two or more decades, and an error of 0.1 eV is 0.75 decades at 400 °C.", "one pair's passages over the highest saddle": {"100 °C": {"r²SCAN": -33.8, "PBEsol": -33.5, "RPBE": -30.9, "optB86b-vdW": -33.5}, "400 °C": {"r²SCAN": -13.1, "PBEsol": -12.9, "RPBE": -11.5, "optB86b-vdW": -12.9}, "800 °C": {"r²SCAN": -3.5, "PBEsol": -3.4, "RPBE": -2.5, "optB86b-vdW": -3.4}}}, "the lowest form, in r²SCAN": {"form": "The guest is on a site of C, 0.04 Å from its centre. Empty site: C (4.4 Å from the guest).", "guest's nearest atoms' distances, Å": {"Ta": [2.4, 2.43, 2.43, 2.43, 2.43, 2.44]}, "guest's Bader charge, e": -0.97, "guest's Bader volume, Å³": 14.7, "guest's moment, μB": 0.0, "relaxation volume, Å³": 9.1, "atoms around the guest (x y z from it, Å)": "Ta 2.40 0.00 0.00; Ta -0.03 2.43 -0.01; Ta -0.03 -0.01 2.43; Ta -0.03 0.00 -2.43; Ta -0.03 -2.43 0.00; Ta -2.44 0.00 0.00; C 2.20 2.24 0.00; C 2.20 0.00 2.24; C 2.20 -2.24 0.00; C 2.20 0.00 -2.24; C -0.04 2.24 2.24; C -0.04 -2.24 -2.24; C -0.03 -2.24 2.24; C -0.03 2.24 -2.24; C -2.27 -2.25 0.00; C -2.27 0.00 -2.25; C -2.27 2.25 0.00; C -2.27 0.00 2.25"}, "the highest saddle, in r²SCAN": {"on a hop in which": "the guest moves 3.04 Å", "guest's nearest atoms' distances, Å": {"Ta": [2.21, 2.21, 2.72, 2.72, 2.77, 2.78], "C": [2.72, 2.72, 2.81, 2.81]}, "guest's Bader charge, e": -0.62, "guest's Bader volume, Å³": 15.6, "guest's moment, μB": 0.0, "relaxation volume, Å³": 14.1, "atoms around the guest (x y z from it, Å)": "Ta 1.56 -1.56 -0.07; Ta -1.56 1.56 -0.07; C -1.17 1.17 2.16; C 1.17 -1.17 2.16; Ta 1.12 1.12 2.21; Ta -1.11 -1.11 2.22; Ta 1.10 1.10 -2.29; Ta -1.11 -1.11 -2.29; C 1.17 -1.17 -2.26; C -1.17 1.17 -2.26"}, "path": {"about": "Energies here are r²SCAN's with the quicker settings, over form A, which is the lowest with the final ones. These hops can be repeated without end, and each round advances the guest by 1.58 Å along [1 0 -1] on average.", "forms": {"A": {"energy, eV": 0.0, "form": "The guest is on a site of C, 0.04 Å from its centre. Empty site: C (4.4 Å from the guest)."}, "B": {"energy, eV": 0.09, "form": "The guest is on a site of C, 0.06 Å from its centre. Empty site: C (3.1 Å from the guest)."}, "C": {"energy, eV": 2.55, "form": "The guest is on a site of C, 0.04 Å from its centre. Empty or shared sites: C (3.1 Å from the guest), C (3.1 Å from the guest). An atom of C lies off the sites, 1.9 Å from the guest."}}, "hops": [{"from": "B", "to": "C", "in which": "an atom of C moves 1.88 Å", "top, eV": 2.8}, {"from": "C", "to": "B", "in which": "an atom of C moves 1.88 Å", "top, eV": 2.8}, {"from": "B", "to": "B", "in which": "the guest moves 3.04 Å", "top, eV": 3.27}]}, "run_times": ["r²SCAN relaxation of the perfect supercell, in our DFT code (128 atoms): 65 s on 16 vCPUs (AMD EPYC).", "r²SCAN single points at the full cutoff, on the fine mesh with a search for lower electronic states, and on the coarse mesh, in our DFT code, 2 runs (127 to 128 atoms): 639 to 843 s each on 16 vCPUs (AMD EPYC).", "single points in PBEsol, RPBE, optB86b-vdW, in our DFT code, 2 runs (127 to 128 atoms): 100 s each on 8 vCPUs (AMD EPYC).", "relaxations of a reference crystal or molecule in each functional, in our DFT code, 8 runs (1 to 8 atoms): 4 to 217 s each on 8 vCPUs (AMD EPYC, Intel Xeon).", "a search for forms and paths with the learned potential PET-OMat-S 1.0, which only proposes structures (127 atoms): 1,107 s on 8 vCPUs (AMD EPYC).", "a stretch of the search for the lowest path, which is many r²SCAN relaxations and elastic bands, in our DFT code (127 atoms): 51 s on one H100.", "r²SCAN single points at the full cutoff, on the fine mesh with a search for lower electronic states, and on the coarse mesh, in our DFT code, 4 runs (127 to 128 atoms): 33 to 51 s each on one H100.", "single points in PBEsol, RPBE, optB86b-vdW, in our DFT code, 2 runs (127 to 128 atoms): 12 to 19 s each on one H100.", "a search for single sites' forms with the learned potential PET-OMat-S 1.0, which only proposes structures, 2 runs (127 to 128 atoms): 86 to 240 s each on 4 vCPUs (AMD EPYC, Intel Xeon).", "r²SCAN relaxations of one site, in our DFT code, 2 runs (127 to 128 atoms): 63 to 113 s each on 8 vCPUs (AMD EPYC, AMD EPYC 9755)."]}